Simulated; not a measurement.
{"formula": "Sr2Rh3IrSn4", "space_group": "P-4m2", "property": "relaxed structure and formation energy", "method": {"name": "r²SCAN", "program": "dft", "known_error": "On alloys and other crystals with few anions or none in our tests, it missed measured formation enthalpies by 0.05 eV per atom and volumes by 1.5% on average. Its competing phases and elements may have used any of our builds. Put on one zero, their energies agreed within 0.13 meV per atom in nine of ten, but about one magnetic run in fifty ended in another state."}, "notes": ["A learned potential took the relaxation's first steps, and DFT finished it. No distortion of lower symmetry was looked for, except any that an order of spins or orbitals brings, so the crystal may be unstable against one.", "The values with spin–orbit coupling rest on a further run, with no atom moved. All the others leave it out.", "The hull is built from a list of measured and predicted phases of these elements, in the same method. Most of those were relaxed by a learned potential and then loosely by DFT, which in a few left the potential's cell as it was.", "In our tests the cohesive energies of 22 transition metals missed by 0.4 eV per atom on average, and a compound carries its elements' errors in proportion.", "The states at the Fermi level are averaged over about 0.1 eV.", "A label such as Rh1 counts that element's sites, in the structure's order.", "The formation energy is relative to fcc Sr (ferromagnetic in r²SCAN, unlike the real metal; the moments lower that metal by about 8 meV per Sr atom), fcc Rh, fcc Ir and grey Sn.", "Our list of phases has no other structure of this formula, so none was compared.", "r²SCAN puts grey tin, the reference for Sn, about 0.1 eV per atom too far below white tin, the metal (against the real difference in Mehl et al., arXiv:2010.07168). So a metal's formation energy can be about 0.1 eV too high for each Sn atom, as our fit to measured intermetallics also finds, with a wide scatter. That changes its energy above the hull only where elemental Sn is a competing phase."], "values": {"formation_energy_eV_per_atom": -0.636, "energy_above_hull_meV_per_atom": 12, "cohesive_energy_eV_per_atom": 4.64, "band_gap_eV": 0.0, "states_at_fermi_level_per_eV_per_atom": 0.48, "unenhanced_sommerfeld_coefficient_mJ_per_K2_per_mol_of_atoms": 1.13, "density_g_per_cm3": 8.63, "volume_Å3_per_atom": 22.16, "magnetic_order": "none", "formation_energy_with_spin_orbit_eV_per_atom": -0.629, "band_gap_with_spin_orbit_eV": 0.0, "states_at_fermi_level_with_spin_orbit_per_eV_per_atom": 0.49, "dimensions_of_bonding": 3, "is_polar": false, "nearest_neighbours_Å": {"Ir–Sn": 2.64, "Rh–Sn": 2.64, "Sr–Sn": 3.44}, "neighbours": {"Sr": "8 Sn (4 at 3.44 and 4 at 3.58 Å), 6 Rh at 3.48 Å and 2 Ir at 3.48 Å [1 more Sn at 4.01 Å]", "Rh1": "4 Sn at 2.64 Å, 4 Ir at 3.20 Å and 4 Sr at 3.48 Å", "Rh2": "5 Sn (1 at 2.65 and 4 at 2.66 Å) and 4 Sr at 3.48 Å", "Ir": "4 Sn at 2.64 Å, 4 Rh at 3.20 Å and 4 Sr at 3.48 Å", "Sn1 and Sn2": "4 Rh at 2.66 Å, 4 Sn at 3.20 Å and 4 Sr at 3.58 Å [distorted cuboctahedron]", "Sn3": "3 Rh (2 at 2.64 and 1 at 2.65 Å), 2 Ir at 2.64 Å and 4 Sr at 3.44 Å [1 more Sr at 4.01 Å]"}, "lowest_mixture_of_other_formulas": [{"formula": "SrRh2Sn2", "space_group": "P4/nmm", "share_of_atoms": 0.5, "formation_energy_eV_per_atom": -0.679, "structure_is_from": "OQMD"}, {"formula": "SrRhIrSn2", "space_group": "P4/nmm", "share_of_atoms": 0.5, "formation_energy_eV_per_atom": -0.618, "structure_is_from": "OQMD"}], "energy_above_that_mixture_meV_per_atom": 12}, "structure": {"cell": {"a": 4.52, "c": 10.843}, "sites": [["Sr", "2g", 0, 0.5, 0.2437], ["Rh", "1a", 0, 0, 0], ["Rh", "2g", 0, 0.5, 0.6295], ["Ir", "1b", 0.5, 0.5, 0], ["Sn", "1c", 0.5, 0.5, 0.5], ["Sn", "1d", 0, 0, 0.5], ["Sn", "2g", 0, 0.5, 0.8737]], "relaxed_in": "r²SCAN", "before_relaxation": {"source": "a calculated one from the Alexandria database", "space_group": "P-4m2", "cell": {"a": 4.573, "c": 10.844}, "sites": [["Sr", "2g", 0, 0.5, 0.2428], ["Rh", "1a", 0, 0, 0], ["Rh", "2g", 0, 0.5, 0.629], ["Ir", "1b", 0.5, 0.5, 0], ["Sn", "1c", 0.5, 0.5, 0.5], ["Sn", "1d", 0, 0, 0.5], ["Sn", "2g", 0, 0.5, 0.8735]]}}, "notes_on_the_results": {"notes": ["No lower state came from starting with parallel or opposed spins."]}, "run_times": {"relaxation_and_ground_state": ["The learned potential PET-MAD, first guess at the structure, which DFT may not use (10 atoms): 12 s on 4 vCPUs (AMD EPYC).", "r²SCAN single point, 10 runs: from 17 s (10 atoms, 144 k-points, light settings) to 61 s (20 atoms, 72 k-points, spin-polarised, light settings) on 4 vCPUs (AMD EPYC), summing to 5.5 min.", "r²SCAN single point (20 atoms, 72 k-points, spin-polarised, light settings): 32 s on 16 vCPUs (AMD EPYC).", "r²SCAN relaxation (10 atoms, 192 k-points, 5 steps): 14 s on 16 vCPUs (AMD EPYC).", "r²SCAN single point with band energies (10 atoms, 196 k-points, bands at 121 k-points): 17 s on 16 vCPUs (AMD EPYC).", "r²SCAN single point with density of states (10 atoms, 147 k-points, 1,176-point k-mesh for the density of states): 14 s on 16 vCPUs (AMD EPYC).", "r²SCAN+SOC single point with density of states (10 atoms, 147 k-points, 1,176-point k-mesh for the density of states): 57 s on 16 vCPUs (AMD EPYC).", "Together these used 59 vCPU-minutes."]}}